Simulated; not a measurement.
{"formula": "TaCl5", "space_group": "C2/m", "property": "relaxed structure and ground state", "method": {"name": "PBE", "program": "VASP 6.6.1", "in_general": "The crystal is relaxed with density functional theory in VASP, a plane-wave PAW code, using PBE, a GGA functional, with spin. DFT starts from a learned potential's guess (PET-MAD or PET-OMat) where that lies near the starting structure, and from the starting structure too where the guess goes far. A few collinear magnetic orders are tried wherever a moment survives, and the relaxation keeps the starting symmetry unless such an order lowers it. All this is at 0 K, for perfectly ordered crystals, without zero-point energy, spin–orbit coupling, a Hubbard U or long-range dispersion forces. VASP gives the energies, forces and stresses, and our own optimiser moves the atoms and the cell, with the stress corrected for the finite cutoff."}, "caution": "Some of these results are doubtful; see the notes after them.", "structure": {"cell": {"a": 20.511, "b": 19.087, "c": 6.633, "beta": 91.37}, "sites": [["Ta", "4g", 0, 0.1048, 0], ["Ta", "8j", 0.1669, 0.3952, 0.4577], ["Cl", "4i", 0.0464, 0, 0.1997], ["Cl", "4i", 0.2868, 0, 0.7353], ["Cl", "4i", 0.3794, 0, 0.3494], ["Cl", "8j", 0.051, 0.1798, 0.2194], ["Cl", "8j", 0.0757, 0.4062, 0.2455], ["Cl", "8j", 0.091, 0.0937, 0.8009], ["Cl", "8j", 0.116, 0.3202, 0.6698], ["Cl", "8j", 0.2177, 0.3203, 0.2453], ["Cl", "8j", 0.242, 0.0938, 0.3303]], "relaxed_in": "PBE", "starting_structure": "a measured one from the Crystallography Open Database", "before_relaxation": {"space_group": "C2/m", "cell": {"a": 18.278, "b": 17.766, "c": 5.85, "beta": 90.62}, "sites": [["Ta", "4g", 0, 0.1106, 0], ["Ta", "8j", 0.1667, 0.3893, 0.4772], ["Cl", "4i", 0.052, 0, 0.225], ["Cl", "4i", 0.2806, 0, 0.7446], ["Cl", "4i", 0.3858, 0, 0.3014], ["Cl", "8j", 0.056, 0.1915, 0.2408], ["Cl", "8j", 0.0651, 0.4019, 0.244], ["Cl", "8j", 0.1021, 0.0974, 0.7735], ["Cl", "8j", 0.1109, 0.3089, 0.7155], ["Cl", "8j", 0.2226, 0.3087, 0.2389], ["Cl", "8j", 0.2316, 0.0976, 0.2893]]}}, "values": {"volume_Å3_per_atom": 36.06, "density_g_per_cm3": 2.75, "formation_energy_eV_per_atom": -1.399, "band_gap_eV": 2.87, "least_direct_gap_eV": 2.87, "magnetic_order": "none"}, "measured": ["Measured at 193 K: a = 18.278 Å, b = 17.766 Å, c = 5.850 Å and β = 90.62° (Rabe and Müller, Zeitschrift für Kristallographie - New Crystal Structures 215, 1, 2000; COD 8101222). The relaxed volume is 36.7% larger. In the measured cell, the relaxed fractional coordinates put the farthest atom 0.35 Å from its measured place."], "notes_on_the_results": {"notes": ["Relaxed TaCl₅: space group C2/m, 36 atoms in the primitive cell, 36.06 Å³ per atom, 2.75 g/cm³", "Neighbours: Ta1 and Ta2 have 6 Cl at 2.28 to 2.57 Å [TaCl₆ octahedron, uneven bonds, angles 78 to 102°]. Cl1, Cl2 and Cl3 have 2 Ta at 2.57 Å (102° apart). Cl4, Cl5, Cl6, Cl7, Cl8 and Cl9 have 1 Ta at 2.28 to 2.32 Å. The shortest Ta–Ta distance is 4.00 Å.", "The strongest bonds, judged by their lengths, form separate Ta₂Cl₁₀ groups, and the shortest contact between those is Cl–Cl at 4.21 Å.", "Formation energy: −1.399 eV per atom, from bcc Ta (space group Im-3m) and Cl₂ molecules.", "Magnetism: no moments survive from a start with parallel spins.", "Band gap (PBE): 2.87 eV, direct, at Γ. The conduction bands are as low at the zone-boundary point k = (1, 0, 0), to within 0.01 eV. Here k is in the reciprocal axes of the conventional cell."], "on_the_method": {"caveats": ["Its layers, chains or molecules are all but unbound in this functional, so its volume probably depends on where the relaxation stopped."]}}, "run_times": {"this_calculation": ["The learned potential PET-MAD, first guess at the structure, which DFT may not use (36 atoms): 17 s on 4 vCPUs (AMD EPYC).", "VASP, PBE single point (36 atoms, 4 k-points, spin-polarised, light settings): 97 s on 32 vCPUs (AMD EPYC).", "The learned potential PET-OMat, finite-difference Hessian to precondition DFT's relaxation, 3 runs (36 atoms): 12 to 15 s each on 4 vCPUs (AMD EPYC), summing to 41 s.", "VASP, PBE relaxation, 3 runs (36 atoms): from 6.4 min (4 k-points, 4 steps) to 25 min (20 k-points, 5 steps) on 32 vCPUs (AMD EPYC), summing to 42 min.", "VASP, PBE single point with band energies (36 atoms, 8 k-points, bands at 52 k-points): 19 min on 32 vCPUs (AMD EPYC).", "Together these used 34 vCPU-hours."]}}